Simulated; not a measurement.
{"formula": "Lu2Ti2O5Se2", "space_group": "I4/mmm", "property": "refractive index and optical absorption", "method": {"name": "r²SCAN by independent particles, moved to HSE06's gap, without excitons, local fields, phonons or spin–orbit coupling", "program": "dft", "known_error": "In our tests on 54 crystals with direct gaps over 1.2 eV, it missed the refractive index measured below the gap by 3% on average, while Abbe numbers were about a quarter too high, and absorption near the edge was often only half the measured."}, "notes": ["r²SCAN puts lutetium's filled 4f level too high, so it may form the valence top here or mix into it, where a real crystal's doesn't.", "The onsets share the error of HSE06's gap. In our tests on 150 semiconductors to which it gave 1 to 4 eV, HSE06 missed the measured gap by 0.3 eV on average, and was up to about 1 eV too narrow in ionic ones."], "caution": "Some of these results are doubtful; see the notes after them.", "structure": {"cell": {"a": 3.754, "c": 24.126}, "sites": [["Lu", "4e", 0, 0, 0.3443], ["Ti", "4e", 0, 0, 0.0747], ["O", "2a", 0, 0, 0], ["O", "8g", 0, 0.5, 0.0946], ["Se", "4e", 0, 0, 0.2006]], "relaxed_in": "r²SCAN", "starting_structure": "a calculated one from the Alexandria database"}, "values": {"refractive_index_at_long_wavelengths": 2.53, "electronic_permittivity": 6.42, "refractive_index_at_589_nm": 2.83, "refractive_index_at_589_nm_by_polarisation": {"across c": 2.7, "along c": 3.07}, "birefringence_at_long_wavelengths": 0.126, "birefringence_at_589_nm": 0.362, "abbe_number": null, "onset_of_direct_absorption_at_1_per_μm_eV": 2.04, "onset_above_band_gap_eV": 0.82, "onset_of_direct_absorption_at_10_per_μm_eV": 2.9, "direct_absorption_at_589_nm_per_μm": 4.3, "efficiency_of_an_ideal_solar_cell_0.5_μm_thick_by_direct_absorption_percent": 13.4}, "ground_state": {"method": "r²SCAN", "program": "dft", "energy_above_hull_meV_per_atom": 15, "magnetic_order": "none"}, "notes_on_the_results": {"notes": ["Every transition is moved up by 0.73 eV, which makes the least direct gap 1.22 eV, as in HSE06. That is also its band gap.", "The transition across r²SCAN's least direct gap, at Γ, is forbidden or nearly so: its Kane energy 2|p|²/m is under 0.01 eV. The first transition at that point whose mean Kane energy is 1 eV or more lies 2.49 eV higher.", "Direct absorption that is under 1 per μm, but can still matter in a thick piece, begins at the least direct gap of 1.22 eV.", "The polarisations' onsets lie close together: their spread, from where one reaches 1 per μm to where all do, is 0.01 eV.", "Up to 8 eV, the mean ε₂, smoothed by 0.1 eV, has peaks of 0.74 at 2.2 eV, 3.0 at 3.1 eV and 9.2 at 5.9 eV.", "Light of 589 nm lies above the direct gap, so the index there is the real part of a complex one, which we haven't tested and which can change fast with the wavelength. The mean index rises by 0.1074 from 656 to 486 nm, for an Abbe number of 16.9, which doesn't count, since the crystal absorbs at or near those wavelengths.", "Sunlight (AM1.5G) offers 38.8 mA/cm² above the band gap of 1.22 eV, of which a film 500 nm thick on a mirror, with no reflection at its front, absorbs 16.1. With only the radiative loss of a perfect absorber with that gap, a film's efficiency would be 13.4%. That is as uncertain as the absorption near the edge.", "The shift exceeds the gap that it corrects, so the strength of the absorption near the edge is uncertain.", "Spin–orbit coupling, which is left out, narrows the least direct gap by 0.20 eV, and may move the onsets by as much. The absorption at 589 nm could then be much stronger.", "The remaining notes are on the crystal's structure and ground state.", "In r²SCAN, a gap as narrow as this crystal's is often half the real one, or less."]}, "run_times": {"this_property": ["HSE06 single point with band energies (11 atoms, 147 k-points, bands at 2 k-points): 27 s on 16 vCPUs (Intel Xeon).", "r²SCAN single point with independent-particle optics (11 atoms, 200 k-points, 124 bands, k·p interpolation between the k-points): 2.1 min on 4 vCPUs (Intel Xeon).", "r²SCAN single point with independent-particle optics (11 atoms, 200 k-points, 1 k-point for the optics, 34 empty bands): 33 s on 4 vCPUs (Intel Xeon).", "Together these used 18 vCPU-minutes."]}}